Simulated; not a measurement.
{"formula": "V4Zn", "space_group": "I4/mmm", "property": "magnetic moments under pressure", "method": {"name": "r²SCAN, from cells of slightly less and more volume with the shape and atoms relaxed, at 0 K", "program": "dft", "known_error": "In our tests of r²SCAN on three strongly magnetic metals, the net moment's fall with pressure was within 12% of the measured one in two of them, but three times too small in YFe₂, and in 29 crystals whose d ln m/d ln V was 1 or more, another meta-GGA found no magnetic order in half, and typically differed by a factor of two in the rest."}, "notes": ["r²SCAN can give V, Cr or Mn moments that are too large, or that the real metal lacks, and may then make it far too soft. In one test, on ten metals in which a third or more of the atoms were of those elements and had at least 1 μB, three bulk moduli were 24 to 43% below the measured ones, and the rest within 18%.", "The remaining notes are on the crystal's structure and ground state.", "r²SCAN can give a metal moments that are too large, or that the real one lacks, and can choose the wrong order."], "caution": "The crystal's structure or ground state is in some doubt; see the notes after the results.", "structure": {"cell": {"a": 3.036, "c": 14.903}, "sites": [["V", "4e", 0, 0, 0.2014], ["V", "4e", 0, 0, 0.3951], ["Zn", "2a", 0, 0, 0]], "relaxed_in": "r²SCAN", "starting_structure": "a calculated one from the Alexandria database"}, "values": {"log_moment_slope_with_log_volume": 3.88, "hydrostatic_bulk_modulus_GPa": 134}, "ground_state": {"method": "r²SCAN", "program": "dft", "energy_above_hull_meV_per_atom": 17, "magnetic_order": "antiferromagnetic"}, "notes_on_the_results": {"notes": ["With 2% less and more volume (steps of 0.02 in ln V), and the shape and atoms relaxed, in the same magnetic order, the pressure changes by +2.80 and −2.56 GPa, which is a bulk modulus of 134 GPa. Each 1% of volume changes a by 0.26% and c by 0.48%.", "The integral of the spin density's size, which is 0.86 μB per atom, changes by −7.90% when squeezed and by +7.63% when stretched, so d ln m/d ln V is 3.88.", "The remaining notes are on the crystal's structure and ground state.", "In its magnetic order, a distortion strains the crystal by up to 0.6%, which is averaged out in the structure that is given."]}, "run_times": {"this_property": ["r²SCAN relaxation in a fixed cell, 8 runs (10 atoms, 672 k-points, spin-polarised): from 18 s (1 step) to 39 s (3 steps) on 16 vCPUs (AMD EPYC), summing to 3.6 min."]}}